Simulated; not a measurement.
{"formula": "MgB4", "space_group": "Pnma", "property": "point defect", "of": {"defect": "Al on B's site", "site": ["B", "4c", 0.0521, 0.25, 0.6478]}, "method": {"name": "HSE06 supercell at one k-point, with the atoms held where r²SCAN left them after a search in PBEsol, and corrected for its size", "program": "VASP 6.6.1, with our DFT code for the band gap and the permittivities, and pydefect 0.10.1 for the correction", "known_error": "This sort of defect wasn't checked systematically, but donors' levels deeper than 0.1 eV were 0.3 eV from measured ones on average, and anion vacancies' 0.5 eV."}, "notes": ["VASP then ran HSE06 on one of the defect's structures and on the perfect cell, with the atoms held. Those are the states that were stable in r²SCAN or might become so, and the hybrid hasn't tested any other charge. The valence-band top is the perfect cell's highest level, moved by r²SCAN's step from its k-point to the true top, and the gap of 0.7 eV is HSE06's by our DFT code.", "An electron that might trap itself beside it wasn't sought. Only the nearest neighbours are listed, so longer bonds may be left out."], "caution": "The crystal's structure or ground state is in some doubt; see the notes after the results.", "structure": {"cell": {"a": 5.483, "b": 4.38, "c": 7.398}, "sites": [["Mg", "4c", 0.043, 0.25, 0.1386], ["B", "4c", 0.0521, 0.25, 0.6478], ["B", "4c", 0.2214, 0.25, 0.8477], ["B", "8d", 0.1328, 0.0581, 0.4372]], "relaxed_in": "r²SCAN", "starting_structure": "a measured one from the Crystallography Open Database"}, "values": {"host_band_gap_eV": 0.67, "stable_charges": [0], "transition_levels": []}, "ground_state": {"method": "r²SCAN", "program": "our DFT code", "energy_above_hull_meV_per_atom": 0, "magnetic_order": "none"}, "notes_on_the_results": {"notes": ["Charges from +2 to −2 were calculated, in a supercell of 120 atoms whose images lie 10.2 Å apart. There, at one k-point, VASP relaxed 15 defect structures with PBEsol, and then, with r²SCAN, the best at each charge that the defect held. A relaxation stops, often at its first step in the second functional, once it is predicted to gain under 4 meV more in the first or 8 meV in the second, and that gain is counted. One that runs out of steps may have up to 50 meV left. The size correction (after Kumagai and Oba) uses a static permittivity of 11 to 37 by axis. Of three sites it is on the one that is lowest at a charge of 0, by 0.83 and 1.15 eV in PBEsol. Its other charges were started only there, and on another site its levels may differ.", "The defect is neutral at every Fermi level, with no level found in the gap. No positive state was found to be stable in the gap. No negative state was found to be stable in the gap.", "Counting from the valence-band top, the study from r²SCAN's energies, in the same gap, has no level in the gap.", "At a charge of 0, it has 6 B at 1.90 to 2.07 Å, where B had 6 B at 1.75 to 1.82 Å.", "The remaining notes are on the crystal's structure and ground state.", "In r²SCAN, a gap as narrow as this crystal's is often half the real one, or less."]}, "run_times": {"this_property": ["Our DFT code, r²SCAN single point (20 atoms, 48 k-points): 4 s on 4 vCPUs (AMD EPYC).", "Our DFT code, HSE06 single point with band energies (20 atoms, 108 k-points, bands at 3 k-points): 43 s on 16 vCPUs (AMD EPYC).", "Our DFT code, r²SCAN single point with band energies (20 atoms, 96 k-points, bands at 4 k-points): 9 s on 4 vCPUs (Intel Xeon).", "Our DFT code, r²SCAN DFPT Γ-point phonons, permittivity and Born charges with their ground state (20 atoms, 120 k-points, 1,568-point k-mesh for the field's response in a reduced basis): 3.5 min on 16 vCPUs (AMD EPYC).", "pydefect, finite-size charge corrections, 12 runs: 2 s each on 4 vCPUs (AMD EPYC), summing to 24 s.", "Its runs, timed or not, include those on the perfect crystal, and the semilocal search for the defect's structures."]}}